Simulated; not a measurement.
{"formula": "BeI2", "space_group": "I4_1/acd", "property": "relaxed structure and ground state", "method": {"name": "revPBE+D3", "program": "dft", "in_general": "The crystal is relaxed with density functional theory in a plane-wave PAW code, using revPBE+D3, with spin. That is revPBE, a GGA functional, with the D3(BJ) correction for dispersion forces. DFT starts from a learned potential's guess (PET-MAD or PET-OMat) where that lies near the starting structure, and from the starting structure too where the guess goes far. A few collinear magnetic orders are tried wherever a moment survives, and the relaxation keeps the starting symmetry unless such an order lowers it. All this is at 0 K, for perfectly ordered crystals, without zero-point energy, spin–orbit coupling or a Hubbard U.", "caveats": ["Spin–orbit coupling, which is left out, may narrow this gap. In our tests on 207 iodides, pooled over methods from PBE and r²SCAN to hybrids and G₀W₀, it took 0.2 eV off the gap in the median, and up to 0.5."]}, "values": {"volume_Å3_per_atom": 30.88, "density_g_per_cm3": 4.71, "formation_energy_eV_per_atom": -0.458, "band_gap_eV": 3.77, "least_direct_gap_eV": 3.77, "magnetic_order": "none"}, "structure": {"origin_choice": 2, "cell": {"a": 11.718, "c": 21.589}, "sites": [["Be", "32g", 0.1039, 0.1259, 0.3127], ["I", "16d", 0, 0.25, 0.0052], ["I", "16e", 0.2214, 0, 0.25], ["I", "32g", 0.018, 0.0109, 0.8759]], "relaxed_in": "revPBE+D3", "starting_structure": "a measured one from the Crystallography Open Database", "before_relaxation": {"space_group": "I4_1/acd", "origin_choice": 2, "cell": {"a": 12.19, "c": 21.325}, "sites": [["Be", "32g", 0.094, 0.127, 0.3118], ["I", "16d", 0, 0.25, 0.0073], ["I", "16e", 0.2057, 0, 0.25], ["I", "32g", 0.0277, 0.0202, 0.8757]]}}, "measured": ["Measured at an unlisted temperature: a = 12.190 Å and c = 21.325 Å (Zhurnal Neorganicheskoi Khimii 45, 1619, 2000; COD 1526855). The relaxed volume is 6.5% smaller. In the measured cell, the relaxed fractional coordinates put every atom within 0.20 Å of its measured place."], "notes_on_the_results": {"notes": ["Relaxed BeI₂: space group I4_1/acd, 48 atoms in the primitive cell, 30.88 Å³ per atom, 4.71 g/cm³", "Neighbours: Be has 4 I at 2.39 to 2.43 Å [BeI₄ tetrahedron, angles 104 to 113°]. I1 has 2 Be at 2.40 Å (105° apart). I2 has 2 Be at 2.43 Å (111° apart). I3 has 2 Be at 2.39 and 2.41 Å (105° apart). The shortest Be–Be distance is 3.79 Å.", "Formation energy: −0.458 eV per atom, from hcp Be (space group P6_3/mmc) and solid I₂ (space group Cmce).", "Magnetism: no moments survive from a start with parallel spins.", "Band gap (revPBE+D3): 3.77 eV, direct, at Γ. Spin–orbit coupling, which is left out, may narrow this gap. In our tests on 207 iodides, pooled over methods from PBE and r²SCAN to hybrids and G₀W₀, it took 0.2 eV off the gap in the median, and up to 0.5."]}, "run_times": {"this_calculation": ["The learned potential PET-MAD, first guess at the structure, which DFT may not use (48 atoms): 15 s on 4 vCPUs (AMD EPYC).", "revPBE+D3 single point (48 atoms, 2×2×2 k-mesh, spin-polarised): 1.8 min on 4 vCPUs (Intel Xeon).", "revPBE+D3 single point (48 atoms, 32 k-points): 15 s on 16 vCPUs (AMD EPYC).", "revPBE+D3 relaxation (48 atoms, 2×2×2 k-mesh, 6 steps): 17 s on 16 vCPUs (AMD EPYC).", "revPBE+D3 single point with band energies (48 atoms, 2×2×2 k-mesh, bands at 20 k-points): 24 s on 16 vCPUs (AMD EPYC).", "revPBE+D3 single point with band energies (48 atoms, 2×2×2 k-mesh, bands at 3 k-points): 1.7 min on 4 vCPUs (Intel Xeon).", "s-dftd3, D3 dispersion energies at several volumes (48 atoms): 2 s on 4 vCPUs (AMD EPYC).", "Together these used 30 vCPU-minutes."]}}